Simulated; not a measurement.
{"formula": "AuSn4", "space_group": "Ccce", "property": "relaxed structure and ground state", "method": {"name": "RPBE", "program": "dft", "in_general": "The crystal is relaxed with density functional theory in a plane-wave PAW code, using RPBE, a GGA functional, with spin. DFT starts from a learned potential's guess (PET-MAD or PET-OMat) where that lies near the starting structure, and from the starting structure too where the guess goes far. A few collinear magnetic orders are tried wherever a moment survives, and the relaxation keeps the starting symmetry unless such an order lowers it. All this is at 0 K, for perfectly ordered crystals, without zero-point energy, spin–orbit coupling, a Hubbard U or long-range dispersion forces."}, "structure": {"origin_choice": 2, "cell": {"a": 6.748, "b": 12.009, "c": 6.708}, "sites": [["Au", "4a", 0, 0.25, 0.25], ["Sn", "16i", 0.1626, 0.1209, 0.5833]], "relaxed_in": "RPBE", "starting_structure": "a calculated one from the Materials Project", "before_relaxation": {"space_group": "Ccce", "origin_choice": 2, "cell": {"a": 6.494, "b": 11.966, "c": 6.567}, "sites": [["Au", "4a", 0, 0.25, 0.25], ["Sn", "16i", 0.1645, 0.119, 0.5827]]}}, "values": {"volume_Å3_per_atom": 27.18, "density_g_per_cm3": 8.21, "formation_energy_eV_per_atom": -0.04, "band_gap_eV": 0.0, "magnetic_order": "none"}, "measured": ["Measured at an unlisted temperature, in space group Aea2: a = 6.512 Å, b = 6.516 Å and c = 11.707 Å (Journal of the Less Common Metals, 1984; COD 1510307). The relaxed volume is 9.4% larger. The relaxed crystal is more symmetric than the measured one: its cell's shape differs by strains of up to 0.5%, and its atoms are displaced by up to 0.09 Å."], "notes_on_the_results": {"notes": ["Relaxed AuSn₄: space group Ccce, 10 atoms in the primitive cell, 27.18 Å³ per atom, 8.21 g/cm³", "Neighbours: Au has 8 Sn (4 at 2.93 and 4 at 2.97 Å) [square antiprism]. Sn has 2 Au at 2.93 and 2.97 Å and 7 Sn at 3.13 to 3.56 Å.", "Formation energy: −0.040 eV per atom, from fcc Au (space group Fm-3m) and grey Sn (space group Fd-3m).", "Magnetism: no moments survive from a start with parallel spins.", "Band gap (RPBE): none, so it is a metal. The density of states at the Fermi level, averaged over about 0.1 eV, is 0.50 per eV per atom."]}, "run_times": {"this_calculation": ["The learned potential PET-MAD, first guess at the structure, which DFT may not use (10 atoms): 12 s on 4 vCPUs (AMD EPYC).", "RPBE single point, 4 runs (10 atoms): from 6 s (128 k-points, light settings) to 24 s (320 k-points) on 4 vCPUs (Intel Xeon), summing to 49 s.", "RPBE relaxation (10 atoms, 144 k-points, 6 steps): 19 s on 4 vCPUs (Intel Xeon).", "RPBE relaxation (10 atoms, 320 k-points, 5 steps): 9 s on 16 vCPUs (AMD EPYC).", "RPBE single point with band energies (10 atoms, 180 k-points, bands at 166 k-points): 17 s on 16 vCPUs (Intel Xeon).", "Together these used 12 vCPU-minutes."]}}